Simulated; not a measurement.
{"step": "Ru(Cp)* + H* → Ru* + CpH*", "abbreviations": {"CpH": "cyclopentadiene, C5H6", "Cp": "cyclopentadienyl, C5H5"}, "face": "RuAl(100)", "about": "Part of a network of reactions for the thermal atomic layer deposition of RuAl on itself. The slab was cut from the crystal at rev-vdW-DF2's lattice (a = 2.993 Å), and is 8.8 Å thick, with its lowest 57% of atoms held and Al outermost. In rev-vdW-DF2 it had the lowest surface energy of 8 endings of 5 low-index faces that aren't polar, each in its smallest cell, at chemical potentials midway between those of the film's equilibria with its two neighbouring solids. In rev-vdW-DF2's tests of this slab with Cl, CO and an adatom, a finer k-mesh than the energies' moved an energy of adsorption by up to 0.02 eV (0.9%), a wider cell (where the site was the same) by 0.02 eV (0.9%), and more held layers by 0.02 eV (1.2%), where the percentages are of those energies' mean size.", "method": "Plane-wave PAW DFT in our DFT code. rev-vdW-DF2 made the structures and vibrations, from starts that learned potentials proposed, and r²SCAN+rVV10, optB88-vdW and RPBE are single points on those structures. optB88-vdW is close kin to rev-vdW-DF2, so their agreement shows little, and RPBE has no dispersion, so it binds large fragments too weakly. A star marks what is adsorbed. Each fragment is alone in its cell on a clean face, where a film that grows is crowded and rough. Energies are electronic, with no zero-point energy unless they say so. The slab is Al48Ru36, with its lowest 48 atoms held, in a cell of 1.07 nm² by 27.5 Å, with a dipole correction. Its k-mesh is 2×2 shifted for structures and 3×3 for energies, which are extrapolated from a Gaussian smearing of 0.2 eV. Each energy had a search for lower electronic states. rev-vdW-DF2's also tested for a magnet, and the other methods have spin only where it found one. Wavenumbers are with the slab held still, so by the reduced mass the stretch of a bond to one of its atoms is too low, by up to about half where that atom is much the lighter. Reactants and products are each at their lowest found, and apart, from runs that aren't among those timed here. Atoms count as bonded within 1.22 times the sum of their covalent radii plus 0.1 Å, and hollows of different stacking aren't told apart.", "search": "The learned potential PET-MAD began 192 scans, and refined the lowest. Another learned potential climbed from 32 copies of the lowest tops. DFT tried 3 of the lowest paths, and a lower one may exist. Moves between sites and conformers are taken to be faster than the step. One calculator jumped between all these structures, which is the likely cause of any warning on its trajectory's energy. This is a second and harder search, whose top is given in place of the first one's.", "known_errors": ["Against 15 barriers of small molecules on Ru, Rh, Ir and NiAl, derived from measurements (three are those of functionals that match molecular beams, one of them RPBE), the mean absolute error was 0.41 eV (46% of the mean size) in rev-vdW-DF2, 0.50 (55%) in r²SCAN+rVV10, 0.35 (39%) in optB88-vdW and 0.16 (18%) in RPBE. On average rev-vdW-DF2 put the 7 from the gas 0.56 eV (77%) too low, the 5 splittings on the surface 0.29 eV (31%) too low and the 3 recombinations 0.28 eV (22%) too high. In rev-vdW-DF2, 29 differences between them of over 0.2 eV (0.87 on average) were 58% off, and 86% had the right sign. So rev-vdW-DF2 missed our pass mark (0.2 eV and 25%, with differences under 50% off and 85% right in sign). RPBE met it. Trends between faces are barely tested. No measured case had a halogen, a precursor or a large ligand, or was on Mo or a silicide.", "In all 26 whole reactions that were checked against tabulated enthalpies (of metal halides, carbonyls and RuO₄), all four methods put the way from the gaseous precursor to the film too far uphill, by a mean 1.6 to 1.9 eV a molecule (47% to 57% of the mean size). Their spread doesn't show this error, and how it's shared among the steps is unknown.", "A random 162 steps were searched again on PET-MAD alone, about three times as hard and from another seed. In rev-vdW-DF2 its top was over 0.1 eV lower (about 14% of a typical barrier) in 24, and that much higher in 11. Only 10 of the lower ones were converged saddles that lead to the products, and those were at most 0.5 eV lower.", "As a test of the program alone, VASP made r²SCAN+rVV10 single points on the same structures for 1099 steps of smaller fragments without spin. Its barriers differed from our DFT code's by a mean 0.004 eV (0.6% of their mean size), and by at most 0.03."], "outcome": "The top is a saddle that was converged on DFT's forces, with a negative curvature along its mode. DFT relaxations from its two sides gave the structures before and after it. Those could stop at 0.05 eV/Å, so either may be a shelf and no true minimum. It's the highest point of a path of several stages, not all of which DFT followed. The saddle's mode hardly changes the reacting Ru–C or C–H distance, so it's mainly another motion, such as a turn, a slide or an approach to the slab.", "top_above_the_reactants_eV": {"rev-vdW-DF2": 2.37, "r²SCAN+rVV10": 2.41, "optB88-vdW": 2.33, "RPBE": 2.61, "range": "0.28 eV, 12% of their mean size (0.08 eV without RPBE)"}, "reaction_energy_eV": {"rev-vdW-DF2": 1.43, "r²SCAN+rVV10": 1.66, "optB88-vdW": 1.33, "RPBE": 1.49, "range": "0.33 eV, 22% of their mean size (0.33 eV without RPBE)", "signs": "agree"}, "rates": {"about": "By transition-state theory, at kT/h over the highest in free energy of the top and the two sides, with no tunnelling, diffusion or count of equivalent paths. Where two fragments meet, a constant is per site, and is to be multiplied by both coverages. The adsorbate's atoms vibrate harmonically on a rigid slab, with imaginary modes and those under 50 cm⁻¹ raised to that, which understates the entropy of what is loosely bound.", "°C": [200, 300, 400], "forward": {"rev-vdW-DF2_zero_point_change_to_the_top_eV": 0.05, "rev-vdW-DF2_prefactor_over_the_top_at_300_°C_per_s": "1.9e+11", "log10_rate_constant_per_s": {"rev-vdW-DF2": [-14.5, -10.0, -6.9], "r²SCAN+rVV10": [-14.9, -10.4, -7.2], "optB88-vdW": [-14.1, -9.7, -6.6], "RPBE": [-17.1, -12.1, -8.7], "range": [3.0, 2.4, 2.1], "range_without_RPBE": [0.8, 0.7, 0.6]}}, "backward": {"rev-vdW-DF2_zero_point_change_to_the_top_eV": -0.02, "rev-vdW-DF2_prefactor_over_the_top_at_300_°C_per_s": "2.6e+12", "log10_rate_constant_per_s": {"rev-vdW-DF2": [2.6, 4.4, 5.6], "r²SCAN+rVV10": [4.6, 5.9, 6.9], "optB88-vdW": [2.0, 3.8, 5.1], "RPBE": [0.7, 2.7, 4.2], "range": [3.9, 3.2, 2.7], "range_without_RPBE": [2.6, 2.1, 1.8]}}}, "in_rev-vdW-DF2": {"apart": {"Ru(Cp)*": "Ru to 4 Al and 1 Ru", "H*": "H to 1 Al", "Ru*": "Ru to 4 Al and 1 Ru", "CpH*": "C to 1 Al (×4)"}, "along_the_path": {"before": {"eV_against_the_top_on_the_structures_mesh": -1.86, "parting_Ru1–C10_Å": 2.17, "forming_C6–H12_Å": 1.1, "bonded": "Ru to 4 Al and 1 Ru"}, "top": {"eV_against_the_top_on_the_structures_mesh": 0.0, "parting_Ru1–C10_Å": 2.2, "forming_C6–H12_Å": 1.11, "bonded": "Ru to 4 Al and 1 Ru; C to 1 Al (×2)"}, "after": {"eV_against_the_top_on_the_structures_mesh": -0.58, "parting_Ru1–C10_Å": 2.25, "forming_C6–H12_Å": 1.11, "bonded": "Ru to 4 Al and 1 Ru; C to 1 Al (×2)"}}, "at_the_top": {"bonds_to_the_slab_Å": {"Ru1–Al(s)": [2.31, 2.31, 3.14, 3.16], "Ru1–Ru(s)": [2.91], "C4–Al(s)": [2.09], "C8–Al(s)": [2.09]}, "own_bonds_Å": {"Ru1–C2": 2.22, "C2–C4": 1.5, "C4–C6": 1.55, "C6–C8": 1.55, "Ru1–C10": 2.2, "C2–C10": 1.4, "C8–C10": 1.5}, "bader_charge_e": -2.44, "bader_charges_e": {"Ru1": -1.02, "C2": -0.13, "C4": -0.55, "C6": 0.03, "C8": -0.55, "C10": -0.13}, "work_function_eV": {"clean": 3.36, "with_it": 3.72}, "d_band_centre_of_the_bonded_atoms_when_clean_eV": -1.24, "largest_move_of_a_slab_atom_Å": 0.34, "wavenumbers_cm-1": "100i 113 119 131 182 185 289 306 349 459 544 653 675 721 763 860 869 900 947 949 978 989 1033 1113 1141 1217 1223 1287 1387 1409 2827 2849 2942 2944 3003 3023", "structure_Å": "Ru1 0.00 0.00 1.54; C2 1.68 -0.25 2.96; H3 1.47 0.66 3.54; C4 3.03 -0.55 2.37; H5 3.84 0.04 2.82; C6 3.12 -2.07 2.65; H7 3.39 -2.25 3.71; C8 1.67 -2.55 2.39; H9 1.44 -3.53 2.84; C10 0.89 -1.41 2.97; H11 -0.02 -1.56 3.56; H12 3.88 -2.59 2.03; Ru(s) 0.87 -0.57 -1.18; Al(s) 0.59 1.69 0.07; Al(s) 2.92 -0.16 0.33; Al(s) -1.33 -1.18 0.06; Al(s) 1.26 -2.61 0.34"}}, "run_times": ["a search for a fragment's poses with the learned potential PET-MAD (95 atoms): 1,003 s on 16 vCPUs (Intel Xeon).", "a search for a step's saddles with the learned potential PET-MAD (96 atoms): 5,711 s on 16 vCPUs (AMD EPYC).", "rev-vdW-DF2 search for a saddle and its ends in our DFT code, with the learned potential PET-MAD choosing the steps (96 atoms): 5,509 s on 16 vCPUs (Intel Xeon).", "rev-vdW-DF2 relaxation of a slab in our DFT code (84 atoms): 28 s on 16 vCPUs (AMD EPYC).", "rev-vdW-DF2 single point on a slab in our DFT code, with a search for lower electronic states, 3 runs (84 to 96 atoms): 16 to 627 s each on 16 vCPUs (AMD EPYC, Intel Xeon).", "r²SCAN+rVV10 single point on a slab in our DFT code, with a search for lower electronic states, 2 runs (84 to 96 atoms): 105 to 204 s each on 16 vCPUs (AMD EPYC, Intel Xeon).", "optB88-vdW single point on a slab in our DFT code, with a search for lower electronic states, 2 runs (84 to 96 atoms): 30 to 47 s each on 16 vCPUs (AMD EPYC).", "RPBE single point on a slab in our DFT code, with a search for lower electronic states, 2 runs (84 to 96 atoms): 25 to 32 s each on 16 vCPUs (AMD EPYC).", "searches for saddles and their ends with a learned potential, and not DFT (96 atoms): 19 s on one shared H100.", "rev-vdW-DF2 force constants of an adsorbate by finite differences in our DFT code, 2 runs (96 atoms): 460 to 474 s each on 16 vCPUs (AMD EPYC)."]}